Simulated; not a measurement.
{"formula": "BaY2TiN4", "space_group": "Cmcm", "property": "electric field gradients and quadrupole couplings", "method": {"name": "r²SCAN", "program": "dft", "known_error": "In our tests on 74 crystals, 83 quadrupole couplings of various elements lay typically 10% from the measured ones, and within 25% four times in five, though small ones can be far off."}, "notes": ["The gradients are for atoms at rest. Vzz is the tensor's principal value of largest size. A coupling is the size of eQVzz/h, for the isotope's tabulated quadrupole moment Q (Stone, IAEA, INDC(NDS)-0833, 2021). A site's number counts its element's sites in the structure's order.", "The remaining notes are on the crystal's structure and ground state.", "The gap in r²SCAN is typically 20 to 30% too narrow, by our tests."], "values": {"sites": {"Ba": {"Vzz_1e21_V_per_m2": 12.8, "asymmetry": 0.49, "isotope": "137Ba", "quadrupole_coupling_size_MHz": 73.2, "highest_NQR_line_MHz": 38.1}, "Y": {"Vzz_1e21_V_per_m2": 3.38, "asymmetry": 0.09}, "Ti": {"Vzz_1e21_V_per_m2": 5.02, "asymmetry": 0.39, "isotope": "49Ti", "quadrupole_coupling_size_MHz": 30.0, "highest_NQR_line_MHz": 6.32}, "N1": {"Vzz_1e21_V_per_m2": 3.73, "asymmetry": 0.03, "Vzz_axis": "at 88° to its shortest bond (to Y)", "isotope": "14N", "quadrupole_coupling_size_MHz": 1.84, "highest_NQR_line_MHz": 1.4}, "N2": {"Vzz_1e21_V_per_m2": -1.15, "asymmetry": 0.79, "Vzz_axis": "along a", "isotope": "14N", "quadrupole_coupling_size_MHz": 0.567, "highest_NQR_line_MHz": 0.537}, "N3": {"Vzz_1e21_V_per_m2": -2.42, "asymmetry": 0.31, "Vzz_axis": "towards a neighbouring Ti", "isotope": "14N", "quadrupole_coupling_size_MHz": 1.2, "highest_NQR_line_MHz": 0.992}}}, "structure": {"cell": {"a": 3.503, "b": 12.25, "c": 11.894}, "sites": [["Ba", "4c", 0, 0.0981, 0.25], ["Y", "8f", 0, 0.3701, 0.0388], ["Ti", "4c", 0, 0.8291, 0.25], ["N", "4a", 0, 0, 0], ["N", "4c", 0, 0.4063, 0.25], ["N", "8f", 0, 0.2551, 0.6187]], "relaxed_in": "r²SCAN", "starting_structure": "a calculated one from the Alexandria database"}, "ground_state": {"method": "r²SCAN", "program": "dft", "energy_above_hull_meV_per_atom": 58, "magnetic_order": "none"}, "notes_on_the_results": {"notes": ["By Löwdin's projections, N1's p orbital along the axis of Vzz holds 1.33 electrons, and the two across it 1.46 each on average; N2's p orbital along the axis of Vzz holds 1.42 electrons, and the two across it 1.42 each on average; N3's p orbital along the axis of Vzz holds 1.42 electrons, and the two across it 1.40 each on average. These counts move charge from anions to cations, so they compare only between sites with like neighbours, and to about 0.03 electron. In our tests an imbalance of under 0.2 electron followed the gradient poorly."]}, "run_times": {"this_property": ["r²SCAN single point with electric field gradients (16 atoms, 180 k-points): 23 s on 4 vCPUs (AMD EPYC).", "r²SCAN single point (16 atoms, 180 k-points): 38 s on 4 vCPUs (AMD EPYC).", "Together these used 4.1 vCPU-minutes."]}}